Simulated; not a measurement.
{"formula": "MgCd7O8", "space_group": "P3m1", "property": "electronic permittivity and Born charges", "method": {"name": "HSE06 perturbation theory, with the ions held, on the structure from r²SCAN", "program": "dft", "known_error": "In our tests of HSE06 on 19 crystals without moments, the electronic permittivity was typically 2% from the measured one, and at worst 35% too low."}, "notes": ["The indices and the reflectance, at normal incidence, hold well below the gap and above the vibrations, and the polarisability is by Clausius and Mossotti's relation.", "Tensors have x along a and y in the plane of a and b, and a Born tensor is that of the atom at its site's listed position, with a row for each direction of the field. An element's sites are numbered in the structure's order.", "The structure's stability wasn't tested in HSE06.", "The remaining notes are on the crystal's structure and ground state.", "The gap of an oxide of Zn, Cd, In or tetravalent Sn in r²SCAN is often half the real one."], "caution": "Some of these results are doubtful; see the notes after them.", "values": {"electronic_permittivity": 4.25, "refractive_index": 2.06, "principal_refractive_indices": [2.061, 2.062, 2.062], "birefringence": 0.0, "reflectance_below_the_gap": 0.12, "electronic_polarisability_Å3_per_formula_unit": 31.0, "electronic_permittivity_tensor": [[4.25, 0, 0], [0, 4.25, 0], [0, 0, 4.25]], "born_charges_e": [{"site": "Mg", "mean": 1.9, "tensor": [[1.91, 0, 0], [0, 1.91, 0], [0, 0, 1.87]]}, {"site": "Cd1", "mean": 2.28, "tensor": [[2.31, 0, 0], [0, 2.31, 0], [0, 0, 2.22]]}, {"site": "Cd2", "mean": 2.26, "tensor": [[2.26, -0.04, -0.01], [-0.04, 2.22, 0], [0.01, 0, 2.29]]}, {"site": "Cd3", "mean": 2.24, "tensor": [[2.26, -0.01, -0.11], [-0.01, 2.25, 0.06], [0.13, -0.08, 2.21]]}, {"site": "O1", "mean": -2.19, "tensor": [[-2.29, 0, 0], [0, -2.29, 0], [0, 0, -1.99]]}, {"site": "O2", "mean": -2.27, "tensor": [[-2.29, 0, 0], [0, -2.29, 0], [0, 0, -2.23]]}, {"site": "O3", "mean": -2.26, "tensor": [[-2.27, 0.02, 0], [0.02, -2.24, 0], [0.03, -0.02, -2.26]]}, {"site": "O4", "mean": -2.14, "tensor": [[-2.06, -0.1, 0.03], [-0.1, -2.17, -0.02], [0.07, -0.04, -2.2]]}]}, "structure": {"cell": {"a": 7.184, "c": 5.597}, "sites": [["Mg", "1a", 0, 0, 0], ["Cd", "1b", "1/3", "2/3", 0.4919], ["Cd", "3d", 0.5026, 0.4974, 0.9916], ["Cd", "3d", 0.8376, 0.1624, 0.498], ["O", "1a", 0, 0, 0.3512], ["O", "1b", "1/3", "2/3", 0.8873], ["O", "3d", 0.5019, 0.4981, 0.3877], ["O", "3d", 0.8464, 0.1536, 0.8947]], "relaxed_in": "r²SCAN", "starting_structure": "a calculated one, made by putting other elements into a structure from the Materials Project or the Crystallography Open Database and relaxing it with the learned potential PET-OMat"}, "ground_state": {"method": "r²SCAN", "program": "dft", "energy_above_hull_meV_per_atom": 89, "magnetic_order": "none"}, "notes_on_the_results": {"notes": ["The DFT code puts the error of ε∞ from its k-points at 0.089, or 2.1% of its mean, which is within the 5% that we allow.", "Where the gap without exact exchange is narrow or closed, as it is here, HSE06's electronic permittivity can be far off."]}, "run_times": {"this_property": ["HSE06 single point (16 atoms, 36 k-points): 43 s on 16 vCPUs (Intel Xeon).", "HSE06 DFPT permittivity and Born charges with their ground state (16 atoms, 36 k-points, 6×6×6 k-mesh for the field's response in a reduced basis, 12-point k-mesh for the exact exchange in that response): 14 min on 32 vCPUs (Intel Xeon).", "Together these used 7.6 vCPU-hours."]}}